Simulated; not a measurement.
{"formula": "CaAl2Te4", "space_group": "Cccm", "property": "band gap under pressure", "method": {"name": "r²SCAN+rVV10, from cells of slightly less and more volume with the shape and atoms relaxed, at 0 K", "program": "dft", "known_error": "In our tests of r²SCAN on nine mostly stiff crystals without moments, the gap's dE/d ln V was on average 1.0 eV from the measured one and its dE/dP 7 meV per GPa, though a soft crystal's error per GPa can be many times that."}, "notes": ["The slopes leave out spin–orbit coupling, which can change them.", "The remaining notes are on the crystal's structure and ground state.", "The gap in r²SCAN+rVV10 is typically 20 to 30% too narrow, by our tests.", "With spin–orbit coupling a gap in r²SCAN+rVV10 is usually too narrow, so it needn't be nearer the real one than the gap without."], "caution": "Some of these results are doubtful; see the notes after them.", "structure": {"cell": {"a": 6.725, "b": 11.442, "c": 11.448}, "sites": [["Ca", "4a", 0, 0, 0.25], ["Al", "8l", 0.0013, 0.2594, 0], ["Te", "8k", 0.25, 0.25, 0.1769], ["Te", "8l", 0.2346, 0.9262, 0]], "relaxed_in": "r²SCAN+rVV10", "starting_structure": "a calculated one from the Alexandria database"}, "values": {"gap_slope_with_pressure_meV_per_GPa": -34.7, "gap_slope_with_log_volume_eV": 1.05, "least_direct_gap_slope_with_log_volume_eV": -0.03, "hydrostatic_bulk_modulus_GPa": 30.2}, "ground_state": {"method": "r²SCAN+rVV10", "program": "dft", "energy_above_hull_meV_per_atom": 8, "band_gap_eV": 1.75, "band_gap_with_spin_orbit_eV": 1.64, "magnetic_order": "none"}, "notes_on_the_results": {"notes": ["With 2% less and more volume (steps of 0.02 in ln V), and the shape and atoms relaxed, the pressure changes by +0.63 and −0.58 GPa, which is a bulk modulus of 30.2 GPa. Each 1% of volume changes a by 0.20%, b by 0.42% and c by 0.38%.", "The r²SCAN+rVV10 gap changes by −20 meV when squeezed and by +22 meV when stretched, so dE/d ln V is 1.05 eV and dE/dP is −34.7 meV per GPa.", "The least direct gap changes by +2 meV when squeezed and by +1 meV when stretched, so its dE/d ln V is −0.03 eV and its dE/dP is 1.0 meV per GPa. The two sides differ, so that slope is rough.", "A slope of under 1 eV in the volume is within the method's error, so even its sign is unsure."]}, "run_times": {"this_property": ["r²SCAN+rVV10 relaxation in a fixed cell, 6 runs (14 atoms, 108 k-points): from 7 s (1 step) to 25 s (4 steps) on 16 vCPUs (AMD EPYC), summing to 1.8 min.", "r²SCAN+rVV10 single point with band energies, 3 runs (14 atoms, 24 k-points, bands at 24 k-points): 8 to 9 s each on 16 vCPUs (AMD EPYC), summing to 25 s.", "Together these used 35 vCPU-minutes."]}}